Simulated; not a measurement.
{"formula": "Fe(BF4)F", "space_group": "C2/c", "property": "band gap", "method": {"name": "HSE06, without phonons or spin–orbit coupling", "program": "dft", "known_error": "In our tests on 44 magnetic insulators of 3d metals, HSE06 missed the measured gap, mostly an edge of absorption, by 0.7 eV on average, and was usually too wide."}, "notes": ["Excitations within a partly filled d shell can absorb light far below this gap.", "Coordinates of k are in the reciprocal axes of the conventional cell.", "The remaining notes are on the crystal's structure and ground state.", "r²SCAN+U can choose the wrong magnetic order, or give one to a crystal that really has none."], "caution": "The crystal's structure or ground state is in some doubt; see the notes after the results.", "structure": {"cell": {"a": 6.954, "b": 8.123, "c": 7.227, "beta": 116.09}, "sites": [["Fe", "4a", 0, 0, 0], ["B", "4e", 0, 0.3404, 0.25], ["F", "4e", 0, 0.9189, 0.25], ["F", "8f", 0.0868, 0.2407, 0.147], ["F", "8f", 0.1614, 0.4396, 0.3931]], "relaxed_in": "r²SCAN+U (U = 2.5 eV on Fe)", "starting_structure": "a calculated one from the Alexandria database"}, "values": {"band_gap_eV": 4.72, "gap_type": "direct", "valence_top_at": "zone-boundary point k = (0.5, 0.5, −0.5)", "conduction_bottom_at": "zone-boundary point k = (0.5, 0.5, −0.5)", "least_direct_gap_eV": 4.72, "sizes_of_the_largest_moments_within_atomic_spheres_μB": {"Fe": 3.39}}, "ground_state": {"method": "r²SCAN+U", "program": "dft", "energy_above_hull_meV_per_atom": 5, "band_gap_eV": 3.96, "magnetic_order": "antiferromagnetic"}, "notes_on_the_results": {"notes": ["The conduction bands are as low at Γ, to within 0.01 eV.", "The remaining notes are on the crystal's structure and ground state.", "The crystal lies 5 meV per atom above another structure of this formula, one from our own calculations in space group P4/n."]}, "run_times": {"this_property": ["HSE06 single point with band energies (14 atoms, 30 k-points, bands at 6 k-points, spin-polarised): 40 s on 16 vCPUs (Intel Xeon)."]}}